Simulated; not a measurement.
{"series": "A molecule breaks one of a surface atom's bonds (the etchant: Cl₂; the proton's relay: none; the surface: Si(100)-(2×1), with one Cl on each dimer atom; the site: 1; the atom's end groups at first: Cl; the reacting element: C; the kind of bond: one to the solid; the earlier steps' gas: Cl₂)", "what_changes": "the number of earlier steps on that atom, and where an atom has unlike bonds the one that breaks", "about": "These values are gathered from the members' own records, and the series may have further members that aren't given here. A pair of members is compared in the methods that have both. The methods disagree on it if two put it in opposite orders, each by more than any stated margin, and it's otherwise too close to tell if one is within that margin. Signs are counted likewise. A percentage is null where the mean size is within the margin. Agreement between methods doesn't show that they're right.", "quantities": [{"quantity": "the adsorption energy, in eV", "methods_and_checks": ["Plane-wave PAW DFT on slabs in VASP 6.6.1, with no zero-point terms. A learned potential proposed the structures, r²SCAN+rVV10 converged them, and any other method is a single point on those. Where 17 saddles from the same search were set against experiments, mostly for small molecules on silicon and metals, r²SCAN+rVV10's energy from the gas was off by 0.38 eV on average (70% of their mean size), and too low in 16. Against seven measured activation energies of eliminations from silanes, halodisilanes and germanes in the gas, r²SCAN+rVV10 with zero-point terms was off by 0.18 eV on average (8%), and missed our mark on the changes between like reactions (0.28 eV off, or about 100% of their mean size). On those molecules ωB97M-V (7%) and CCSD(T) (5%) met our marks. The highest step of one atom's removal didn't predict the measured activation energies of eight whole etches of Si and SiO₂, and missed our mark. Three of those, all by halogens or their atoms, had a stage for which no path to a stable product was found, and the other five were off by 0.8 eV on average (about 80%). These checks, and any counts of repeated searches, are from calculations in our DFT code, another code. The quickest 26 of 28 steps that were searched afresh in both codes had the same sort of outcome, though in one a search found only a part of the path. Their r²SCAN+rVV10 barriers and other energies differed by a mean 0.018 eV (under 2%), and by at most 0.05 eV but for two reaction energies (0.13 and 0.28 eV), whose searches probably found different products. The other 2 weren't compared. RPBE has no dispersion term, so can put a state that dispersion binds, as it does a large adsorbed molecule, far too high. The methods' agreement is therefore also counted without it."], "members": [{"member": "0, (*Si)₂(*SiCl)CCl, bond to *Si (a back bond)", "note": "Its own record lists a doubt. A search for the etchant's first reaction there has a record of its own.", "r²SCAN+rVV10": -0.21, "HSE06-D3(BJ)": -0.2, "rev-vdW-DF2": -0.2, "RPBE": 0.12}, {"member": "0, (*Si)₂(*SiCl)CCl, bond to *SiCl (a dimer bond)", "note": "Its own record lists a doubt. A search for the etchant's first reaction there has a record of its own.", "r²SCAN+rVV10": -0.19, "HSE06-D3(BJ)": -0.19, "rev-vdW-DF2": -0.18, "RPBE": 0.12}], "agreement": {"margin": 0.03, "all methods but RPBE": {"on_each_member's_sign": {"agree": 2, "disagree": 0}, "on_each_pair's_order": {"agree": 0, "disagree": 0, "too_close_to_tell": 1}}, "all methods": {"on_each_member's_sign": {"agree": 0, "disagree": 2}, "on_each_pair's_order": {"agree": 0, "disagree": 0, "too_close_to_tell": 1}}, "HSE06-D3(BJ) against r²SCAN+rVV10": {"on_each_member's_sign": {"agree": 2, "disagree": 0}, "on_each_pair's_order": {"agree": 0, "disagree": 0, "too_close_to_tell": 1}, "mean_difference": 0.005, "mean_absolute_difference_as_percent_of_the_mean_size": 2.5, "mean_absolute_difference_in_changes_between_members_as_percent_of_their_mean_size": null}, "rev-vdW-DF2 against r²SCAN+rVV10": {"on_each_member's_sign": {"agree": 2, "disagree": 0}, "on_each_pair's_order": {"agree": 0, "disagree": 0, "too_close_to_tell": 1}, "mean_difference": 0.01, "mean_absolute_difference_as_percent_of_the_mean_size": 5.0, "mean_absolute_difference_in_changes_between_members_as_percent_of_their_mean_size": null}, "RPBE against r²SCAN+rVV10": {"on_each_member's_sign": {"agree": 0, "disagree": 2}, "on_each_pair's_order": {"agree": 0, "disagree": 0, "too_close_to_tell": 1}, "mean_difference": 0.32, "mean_absolute_difference_as_percent_of_the_mean_size": 160.0, "mean_absolute_difference_in_changes_between_members_as_percent_of_their_mean_size": null}}}, {"quantity": "the reaction energy, in eV", "methods_and_checks": ["Plane-wave PAW DFT on slabs in VASP 6.6.1, with no zero-point terms. A learned potential proposed the structures, r²SCAN+rVV10 converged them, and any other method is a single point on those. Where 17 saddles from the same search were set against experiments, mostly for small molecules on silicon and metals, r²SCAN+rVV10's energy from the gas was off by 0.38 eV on average (70% of their mean size), and too low in 16. Against seven measured activation energies of eliminations from silanes, halodisilanes and germanes in the gas, r²SCAN+rVV10 with zero-point terms was off by 0.18 eV on average (8%), and missed our mark on the changes between like reactions (0.28 eV off, or about 100% of their mean size). On those molecules ωB97M-V (7%) and CCSD(T) (5%) met our marks. The highest step of one atom's removal didn't predict the measured activation energies of eight whole etches of Si and SiO₂, and missed our mark. Three of those, all by halogens or their atoms, had a stage for which no path to a stable product was found, and the other five were off by 0.8 eV on average (about 80%). These checks, and any counts of repeated searches, are from calculations in our DFT code, another code. The quickest 26 of 28 steps that were searched afresh in both codes had the same sort of outcome, though in one a search found only a part of the path. Their r²SCAN+rVV10 barriers and other energies differed by a mean 0.018 eV (under 2%), and by at most 0.05 eV but for two reaction energies (0.13 and 0.28 eV), whose searches probably found different products. The other 2 weren't compared. RPBE has no dispersion term, so can put a state that dispersion binds, as it does a large adsorbed molecule, far too high. The methods' agreement is therefore also counted without it."], "members": [{"member": "0, (*Si)₂(*SiCl)CCl, bond to *Si (a back bond)", "note": "Its own record lists a doubt. A search for the etchant's first reaction there has a record of its own.", "r²SCAN+rVV10": -0.39, "HSE06-D3(BJ)": -0.34, "rev-vdW-DF2": -0.38, "RPBE": 1.08}, {"member": "0, (*Si)₂(*SiCl)CCl, bond to *SiCl (a dimer bond)", "note": "Its own record lists a doubt. A search for the etchant's first reaction there has a record of its own.", "r²SCAN+rVV10": -1.28, "HSE06-D3(BJ)": -1.26, "rev-vdW-DF2": -1.22, "RPBE": 0.2}], "agreement": {"margin": 0.03, "all methods but RPBE": {"on_each_member's_sign": {"agree": 2, "disagree": 0}, "on_each_pair's_order": {"agree": 1, "disagree": 0}}, "all methods": {"on_each_member's_sign": {"agree": 0, "disagree": 2}, "on_each_pair's_order": {"agree": 1, "disagree": 0}}, "HSE06-D3(BJ) against r²SCAN+rVV10": {"on_each_member's_sign": {"agree": 2, "disagree": 0}, "on_each_pair's_order": {"agree": 1, "disagree": 0}, "mean_difference": 0.035, "mean_absolute_difference_as_percent_of_the_mean_size": 4.2, "mean_absolute_difference_in_changes_between_members_as_percent_of_their_mean_size": 3.4}, "rev-vdW-DF2 against r²SCAN+rVV10": {"on_each_member's_sign": {"agree": 2, "disagree": 0}, "on_each_pair's_order": {"agree": 1, "disagree": 0}, "mean_difference": 0.035, "mean_absolute_difference_as_percent_of_the_mean_size": 4.2, "mean_absolute_difference_in_changes_between_members_as_percent_of_their_mean_size": 5.6}, "RPBE against r²SCAN+rVV10": {"on_each_member's_sign": {"agree": 0, "disagree": 2}, "on_each_pair's_order": {"agree": 1, "disagree": 0}, "mean_difference": 1.48, "mean_absolute_difference_as_percent_of_the_mean_size": 176.6, "mean_absolute_difference_in_changes_between_members_as_percent_of_their_mean_size": 1.1}}}]}